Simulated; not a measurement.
{"series": "Capture at the levels of Ag_Zr in monoclinic ZrO₂", "what_changes": "the charge", "about": "These values are gathered from the members' own records, and the series may have further members that aren't given here. A pair of members is compared in the methods that have both. The methods disagree on it if two put it in opposite orders, each by more than any stated margin, and it's otherwise too close to tell if one is within that margin. Signs are counted likewise. A percentage is null where the mean size is within the margin. Agreement between methods doesn't show that they're right.", "quantities": [{"quantity": "the level above the valence band, in eV", "methods_and_checks": ["DFT, in supercells of 120 to 224 sites, with the screened hybrid HSE06, r²SCAN with 1/ε∞ of exact exchange (DD-r²SCAN), the middle-range hybrid HISS and plain r²SCAN. Each has its own band edges and its own curves, along the line between the two charges' minima. A small v is a vacancy. HSE06's levels passed their lab check, missing 55 measured ones, mostly in Si, Ge and GaN, by 0.13 eV on average (10% of the gap), while HISS's and r²SCAN's failed it. HSE06's differences within a host missed by 0.14 eV, nearly their own mean size, its only three in oxides were about 0.4 eV too shallow, and no gate oxide or silicon nitride was checked."], "members": [{"member": "(+1/0)", "note": "0 is never the stable charge. Its own record has further notes. Its +1 is a form that was reached from a neighbouring charge, 1.31 eV (25% of the gap) under the search's, and other members may have such a form uncounted. The search for starts, in HSE06 or r²SCAN, met a state well under its own lowest Ag_Zr(+1), at this charge or another, in which the host had rearranged further or another defect had formed. That state wasn't taken as a start.", "HSE06": 1.7, "DD-r²SCAN": 1.82, "HISS": 2.17, "r²SCAN": 0.71}, {"member": "(0/-1)", "note": "0 is never the stable charge. Its own record has further notes.", "HSE06": 1.08, "HISS": 1.64, "r²SCAN": 0.39}, {"member": "(-1/-2)", "HSE06": 2.05, "DD-r²SCAN": 2.31, "HISS": 2.4, "r²SCAN": 1.55}, {"member": "(-2/-3)", "HSE06": 2.78, "DD-r²SCAN": 3.17, "HISS": 3.33, "r²SCAN": 2.22}]}, {"quantity": "the mean of the two charges' relaxation energies, in eV", "methods_and_checks": ["DFT, in supercells of 120 to 224 sites, with the screened hybrid HSE06, r²SCAN with 1/ε∞ of exact exchange (DD-r²SCAN), the middle-range hybrid HISS and plain r²SCAN. Each has its own band edges and its own curves, along the line between the two charges' minima. A small v is a vacancy. These missed their lab check: 20 in HSE06, mostly in GaN, were too large by 0.17 eV on average (53% of their mean), as an offset and not a factor, though changes within a host were good to 28%."], "members": [{"member": "(+1/0)", "note": "0 is never the stable charge. Its own record has further notes. Its +1 is a form that was reached from a neighbouring charge, 1.31 eV (25% of the gap) under the search's, and other members may have such a form uncounted. HSE06's, DD-r²SCAN's, HISS's and r²SCAN's rest on an extended curve.", "DD-r²SCAN": 2.24}, {"member": "(0/-1)", "note": "0 is never the stable charge. Its own record has further notes. HSE06's and r²SCAN's rest on an extended curve.", "HSE06": 1.37, "DD-r²SCAN": 1.4, "HISS": 1.52, "r²SCAN": 1.11}, {"member": "(-1/-2)", "HSE06": 1.19, "DD-r²SCAN": 1.22, "HISS": 1.36, "r²SCAN": 1.01}, {"member": "(-2/-3)", "HSE06": 1.19, "DD-r²SCAN": 1.21, "HISS": 1.31, "r²SCAN": 1.01}]}, {"quantity": "the classical barrier to capturing an electron, in eV, where the level is in the gap and the curves give one under 2.5", "methods_and_checks": ["DFT, in supercells of 120 to 224 sites, with the screened hybrid HSE06, r²SCAN with 1/ε∞ of exact exchange (DD-r²SCAN), the middle-range hybrid HISS and plain r²SCAN. Each has its own band edges and its own curves, along the line between the two charges' minima. A small v is a vacancy. These missed their lab check: half of 16 in HSE06 were 0.12 to 2.3 eV where the measured activation energy is under 0.09, so a high one doesn't show that the real capture is slow."], "members": [{"member": "(+1/0)", "note": "0 is never the stable charge. Its own record has further notes. Its +1 is a form that was reached from a neighbouring charge, 1.31 eV (25% of the gap) under the search's, and other members may have such a form uncounted. HSE06's and r²SCAN's rest on an extended curve.", "HSE06": 0.0}, {"member": "(0/-1)", "note": "0 is never the stable charge. Its own record has further notes. HSE06's and r²SCAN's rest on an extended curve."}, {"member": "(-1/-2)"}, {"member": "(-2/-3)"}]}, {"quantity": "the classical barrier to capturing a hole, in eV, where the level is in the gap and the curves give one under 2.5", "methods_and_checks": ["DFT, in supercells of 120 to 224 sites, with the screened hybrid HSE06, r²SCAN with 1/ε∞ of exact exchange (DD-r²SCAN), the middle-range hybrid HISS and plain r²SCAN. Each has its own band edges and its own curves, along the line between the two charges' minima. A small v is a vacancy. These missed their lab check: half of 16 in HSE06 were 0.12 to 2.3 eV where the measured activation energy is under 0.09, so a high one doesn't show that the real capture is slow."], "members": [{"member": "(+1/0)", "note": "0 is never the stable charge. Its own record has further notes. Its +1 is a form that was reached from a neighbouring charge, 1.31 eV (25% of the gap) under the search's, and other members may have such a form uncounted. HSE06's and r²SCAN's rest on an extended curve."}, {"member": "(0/-1)", "note": "0 is never the stable charge. Its own record has further notes. HSE06's, DD-r²SCAN's, HISS's and r²SCAN's rest on an extended curve.", "HSE06": 0.01, "DD-r²SCAN": 0.01, "HISS": 0.01, "r²SCAN": 0.09}, {"member": "(-1/-2)"}, {"member": "(-2/-3)", "note": "HSE06's is 0.9 to 1.5, by where the extension begins. r²SCAN's rests on an extended curve."}]}]}